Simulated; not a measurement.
{"material": "amorphous Si₂N₂O", "defect": "C in place of N", "method": "These results are calculated by density functional theory, in the hybrid HSE06 unless a key names another functional. The film is modelled by 6 periodic cells, with no surface, which were chosen from 32 for a low energy, a wide gap and few dangling bonds. First the learned potential PET-MAD-S 1.6 quenched 1 from the melt at about 60 K/ps, with springs to keep hot anions from pairing; learned NEP potentials quenched 5 from the melt at about 4 K/ps and a chosen density, with springs against gas molecules, and the learned PET-MAD-S 1.6 annealed those. r²SCAN then aged each by keeping whichever of over 100 local disturbances lowered it, and r²SCAN+rVV10 relaxed it to zero stress. Plain r²SCAN then relaxed its atoms once more. Each site is a random N atom of a cell. The film only relaxes about the defect, and isn't melted or annealed with it, so an impurity that was there during growth may be bonded otherwise. Our plane-wave PAW DFT code relaxed each charge at fixed volume and spin, first in r²SCAN (500 eV) from distorted starts and from the neighbouring charges' structures, and then in HSE06 (450 eV) from the best of those, at the k-point (¼, ¼, ¼), with Γ too for the band edges. Spin–orbit coupling and zero-point motion are left out. Charged cells have Kumagai and Oba's correction, and vertical levels that of Gake et al., both in our own code, with the film's dielectric constants from perturbation theory in r²SCAN, at Γ in one to three of its cells.", "known_error": "In our tests, mostly on vacancies, H and main-group guests in oxides and nitrides, a site's thermodynamic level in HSE06 moved by 0.05 eV in VASP at the same structures (root mean square), by 0.2 in a cell four times as large, and by 0.2 with 60% more starts, which moved a mean of six sites by 0.1. Most hardly moved, and a few by 1 eV or more. Those starts moved HSE06's vertical levels by 0.4 eV, and formation energies in both HSE06 and r²SCAN by 0.2, apart from two sites in Si₃N₄. Where we compared them, HSE06's gaps of such cells lay from about 1.5 eV under measured ones (SiO₂ and AlN) to about 1 over (Nb₂O₅), so whether a level near an edge is in a real film's gap isn't settled.", "check_against_measurements": "We found no measured level of an identified defect in an amorphous nitride. In HSE06, eleven vertical levels in amorphous oxides were 0.9 eV from measured absorption, photoemission and detrapping energies (root mean square), which misses our bar of 0.6, though an absorption also has the attraction that these leave out. The error in a change was 1.2 eV, against 2.1 for predicting none. HSE06's thermodynamic levels in two silicate glasses failed against redox potentials in melts: under 80% of pairs were in order, and changes were worse than predicting none. A melt compensates each charge and these cells don't, and the errors follow the defect's charge, by about 1 eV for each unit.", "warnings": ["Some of these results are doubtful; see the notes after them."], "definitions": "A level is the Fermi level at which two relaxed charges are equal in energy, whatever barrier lies between them. A vertical level keeps the atoms of its first charge, and has no attraction between electron and hole. Each method's edges are its own highest filled and lowest empty levels of the same cell with nothing added. They can be tail states, and they and the film's own traps can lie on the miscoordinated atoms that a fast quench leaves. U is the level at which a charge gains an electron less that at which it loses one. It is given only at sites where every carrier is on or beside the defect, so its mean needn't be the difference of the mean levels. A carrier counts as spread if under about half of it lies in a sphere of 15 atoms' volume. So small a cell can't hold a shallow, hydrogen-like state. A state with no unpaired electron is spin-restricted. Each method has its own state of each charge, which is the lowest that it found, except that one with a spread carrier has to be 0.7 eV lower to count, and one with a carrier trapped elsewhere 0.5 eV. Charges that weren't tried can be lower, as the film itself can trap further carriers. A bond is any contact within 0.45 Å of the covalent radii's sum that no third atom bridges at over 80°. Formation energies have the Fermi level at the method's own valence edge, and exchange atoms with graphite and N₂ molecules. They leave out what the glass itself gained, where undoing the defect shows a gain. An atom's spin or share is that in its Voronoi cell.", "charges_tried": ["+2", "+1", "0", "−1"], "site": "3 of 6", "place_angstrom": [10.77, 5.55, 8.6], "bonds_of_the_N_that_was_there_in_r2scan": "Si at 1.75, Si at 1.78, Si at 1.79 Å", "the_host_cells_atoms_by_number_of_bonds_in_r2scan": {"N": {"2": 1, "3": 42, "4": 1}, "O": {"2": 22}, "Si": {"4": 44}}, "structure_before_relaxing_made_from_the_r2scan_host": {"lattice_angstrom": [[10.882, 0.043, 0.028], [0.043, 10.531, -0.112], [0.028, -0.112, 10.928]], "positions_angstrom": {"N1": [3.54, 1.75, 7.59], "N2": [4.37, 1.35, 4.31], "N3": [6.91, 5.54, 5.62], "N4": [8.77, 7.48, 9.7], "N5": [7.25, 0.51, 3.97], "N6": [9.35, 7.92, 1.51], "N7": [2.83, 6.59, 3.69], "N8": [6.58, 8.0, 3.61], "N9": [4.87, 3.47, 5.88], "N10": [1.33, 0.74, 10.61], "N11": [2.66, 8.43, 6.0], "N12": [3.5, 10.51, 1.54], "N13": [9.22, 5.3, 0.28], "N14": [0.47, 10.29, 5.78], "N15": [8.69, 10.05, 10.65], "N16": [6.85, 6.48, 1.31], "N17": [10.92, 7.11, 3.71], "N18": [3.89, 5.09, 1.37], "N19": [2.04, 6.16, 10.32], "N20": [1.95, 9.88, 8.11], "N21": [6.34, 1.31, 6.62], "N22": [5.47, 5.63, 9.98], "N23": [1.88, 7.98, 1.6], "N24": [2.93, 4.0, 3.85], "N25": [4.69, 7.68, 1.34], "N26": [8.09, 1.67, 8.77], "N27": [4.8, 7.43, 5.56], "N28": [6.72, 2.89, 4.08], "N29": [7.58, 9.65, 8.17], "N30": [2.05, 2.85, 5.73], "N31": [10.25, -0.04, 8.55], "N32": [5.35, 5.42, 3.75], "N33": [8.02, 5.11, 8.52], "N34": [9.54, 5.86, 6.01], "N35": [0.86, 2.49, 1.92], "N36": [0.3, 8.65, 10.29], "N37": [3.69, 9.12, 3.49], "N38": [1.55, 3.73, 10.6], "N39": [7.3, 3.44, 10.73], "N40": [10.88, 4.27, 4.09], "N41": [4.73, 9.72, 7.41], "N42": [5.84, 3.13, 8.7], "N43": [8.96, 3.05, 2.29], "O44": [6.29, 0.71, 10.39], "O45": [0.34, 7.77, 7.07], "O46": [1.95, 0.72, 3.89], "O47": [6.03, 8.27, 9.91], "O48": [2.86, 8.91, 10.51], "O49": [10.34, 1.63, 4.09], "O50": [3.95, 7.26, 8.25], "O51": [1.28, 5.48, 6.0], "O52": [9.19, 1.22, 6.46], "O53": [0.64, 2.01, 7.7], "O54": [7.22, 1.41, 1.57], "O55": [8.78, 5.78, 3.1], "O56": [8.95, 8.87, 4.18], "O57": [8.04, 3.49, 6.53], "O58": [10.03, 2.57, 10.71], "O59": [1.28, 5.42, 1.89], "O60": [6.84, 9.31, 5.75], "O61": [6.55, 7.17, 7.9], "O62": [6.74, 9.43, 1.44], "O63": [3.84, 0.51, 9.84], "O64": [0.08, 9.72, 2.98], "O65": [2.2, 4.15, 8.12], "Si66": [9.97, 5.73, 4.25], "Si67": [1.35, 4.88, 9.32], "Si68": [1.69, 7.78, 10.83], "Si69": [1.44, 6.79, 2.74], "Si70": [4.1, 8.18, 6.9], "Si71": [7.39, 8.16, 8.93], "Si72": [6.05, 1.45, 4.75], "Si73": [6.26, 7.97, 1.94], "Si74": [8.14, 5.13, 6.73], "Si75": [8.88, 3.58, 0.58], "Si76": [2.27, 5.05, 0.65], "Si77": [10.57, 2.9, 3.01], "Si78": [2.83, 0.15, 0.1], "Si79": [5.19, 6.1, 0.76], "Si80": [2.08, 2.7, 7.38], "Si81": [3.43, 8.73, 1.81], "Si82": [6.05, 4.27, 4.82], "Si83": [6.04, 6.73, 4.68], "Si84": [7.97, 2.02, 7.12], "Si85": [0.76, 10.09, 9.39], "Si86": [3.78, 5.25, 3.12], "Si87": [1.28, 9.05, 6.69], "Si88": [0.08, 6.16, 6.92], "Si89": [3.43, 7.88, 4.6], "Si90": [3.47, 0.17, 8.29], "Si91": [5.33, 7.04, 9.05], "Si92": [7.73, 2.02, 2.98], "Si93": [10.62, 0.82, 7.11], "Si94": [6.78, 2.12, 9.77], "Si95": [1.5, 4.24, 4.89], "Si96": [6.36, 10.09, 7.05], "Si97": [6.67, 4.49, 9.46], "Si98": [7.17, 0.12, 0.64], "Si99": [3.39, 0.25, 3.37], "Si100": [0.43, 0.3, 4.22], "Si101": [3.54, 2.79, 4.89], "Si102": [10.03, 8.44, 3.06], "Si103": [8.55, 6.32, 1.54], "Si104": [0.7, 2.42, 0.31], "Si105": [5.05, 2.54, 7.3], "Si106": [9.27, 5.8, 9.52], "Si107": [8.68, 0.1, 9.11], "Si108": [9.56, 8.53, 10.86], "Si109": [7.42, 9.37, 4.25], "C110": [10.77, 5.55, 8.6]}}, "gap_in_hse06_ev": 4.23, "gap_in_r2scan_ev": 3.28, "levels": [{"charges": "+2/+1", "above_valence_edge_in_hse06_ev": -1.17, "below_conduction_edge_in_hse06_ev": 5.4, "above_valence_edge_in_r2scan_ev": -1.72, "notes_on_hse06": ["Here it lies below the valence edge, so charge +2 is at best metastable."]}, {"charges": "+1/0", "above_valence_edge_in_hse06_ev": 0.65, "below_conduction_edge_in_hse06_ev": 3.58, "above_valence_edge_in_r2scan_ev": -0.16}, {"charges": "0/−1", "above_valence_edge_in_hse06_ev": 1.23, "below_conduction_edge_in_hse06_ev": 3.0, "above_valence_edge_in_r2scan_ev": 0.65}], "vertical_levels": [{"from_charge": "+2", "to_charge": "+1", "above_valence_edge_in_hse06_ev": -0.09, "below_conduction_edge_in_hse06_ev": 4.32, "notes_on_hse06": ["Here it lies within the valence band."]}, {"from_charge": "0", "to_charge": "−1", "above_valence_edge_in_hse06_ev": 2.15, "below_conduction_edge_in_hse06_ev": 2.09}, {"from_charge": "−1", "to_charge": "0", "above_valence_edge_in_hse06_ev": 0.34, "below_conduction_edge_in_hse06_ev": 3.89}], "u_by_charge_in_hse06_ev": {"+1": 1.82, "0": 0.58}, "states_in_hse06": [{"charge": "+2", "unpaired_electrons": 1, "carriers": "on or beside the defect", "formation_energy_in_r2scan_ev": 5.0, "correction_included_in_hse06_ev": 1.02, "bonds_of_the_added_C": "N at 1.46, Si at 1.87, Si at 1.95, Si at 2.10 Å", "new_bonds_between_anions": ["N19–C110 at 1.46 Å"], "atoms_with_most_spin": [{"atom": "N19", "spin": 0.46, "from_the_added_atom_angstrom": 1.5, "bonds": "C at 1.46, Si at 1.76, Si at 1.85 Å"}, {"atom": "C110", "spin": 0.24}], "other_minima": [{"uncorrected_energy_over_this_in_hse06_ev": 0.67, "unpaired_electrons": 3, "carriers": "some trapped elsewhere in the film"}], "unpaired_electrons_tried_in_either_method": [1, 3], "starts": {"HSE06": 2, "r²SCAN": 16}, "largest_force_ev_per_angstrom": 0.035, "relaxed_positions_of_atoms_that_moved_over_0.15_angstrom": {"N4": [8.64, 7.55, 9.82], "N18": [3.85, 4.91, 1.48], "N19": [1.3, 6.37, 9.7], "N35": [1.09, 2.83, 1.83], "N36": [0.14, 8.79, 10.35], "N38": [1.81, 3.64, 10.62], "O48": [2.72, 8.86, 10.41], "O49": [10.48, 1.64, 3.94], "O65": [2.36, 4.07, 8.08], "Si67": [1.58, 4.67, 9.33], "Si68": [1.47, 7.86, 10.78], "Si76": [2.16, 4.2, 1.32], "Si106": [9.22, 5.93, 9.67], "Si108": [9.42, 8.62, 10.95], "C110": [11.05, 5.88, 8.97]}}, {"charge": "+1", "unpaired_electrons": 0, "carriers": "on or beside the defect", "lowest_of_the_charges_tried_at_fermi_levels": "below 0.65 eV", "formation_energy_in_r2scan_ev": 3.29, "correction_included_in_hse06_ev": 0.24, "bonds_of_the_added_C": "N at 1.64, Si at 1.84, Si at 1.89, Si at 1.94 Å", "new_bonds_between_anions": ["N19–C110 at 1.64 Å"], "other_minima": [{"uncorrected_energy_over_this_in_hse06_ev": 0.22, "unpaired_electrons": 2, "carriers": "some trapped elsewhere in the film"}], "unpaired_electrons_tried_in_either_method": [0, 2], "starts": {"HSE06": 2, "r²SCAN": 13}, "largest_force_ev_per_angstrom": 0.028, "relaxed_positions_of_atoms_that_moved_over_0.15_angstrom": {"N4": [8.67, 7.51, 9.81], "N18": [3.83, 4.9, 1.48], "N19": [1.36, 6.38, 9.71], "N23": [1.83, 7.87, 1.47], "N35": [1.07, 2.82, 1.84], "N36": [0.16, 8.78, 10.35], "N38": [1.76, 3.64, 10.62], "O45": [0.29, 7.87, 6.97], "O48": [2.73, 8.87, 10.42], "O49": [10.47, 1.64, 3.95], "O65": [2.35, 4.07, 8.13], "Si67": [1.52, 4.73, 9.36], "Si68": [1.49, 7.79, 10.71], "Si76": [2.13, 4.2, 1.31], "Si79": [5.12, 5.97, 0.81], "C110": [10.99, 5.83, 8.86]}}, {"charge": "0", "unpaired_electrons": 1, "carriers": "on or beside the defect", "lowest_of_the_charges_tried_at_fermi_levels": "above 0.65 eV and below 1.23 eV", "formation_energy_in_r2scan_ev": 3.13, "bonds_of_the_added_C": "Si at 1.84, Si at 1.86, Si at 1.88 Å", "atoms_with_most_spin": [{"atom": "C110", "spin": 0.8}], "unpaired_electrons_tried_in_either_method": [1], "starts": {"HSE06": 1, "r²SCAN": 12}, "largest_force_ev_per_angstrom": 0.011}, {"charge": "−1", "unpaired_electrons": 0, "lowest_of_the_charges_tried_at_fermi_levels": "above 1.23 eV", "formation_energy_in_r2scan_ev": 3.78, "correction_included_in_hse06_ev": 0.28, "bonds_of_the_added_C": "Si at 1.77, Si at 1.78, Si at 1.79 Å", "unpaired_electrons_tried_in_either_method": [0], "starts": {"HSE06": 1, "r²SCAN": 7}, "largest_force_ev_per_angstrom": 0.01}], "notes_on_the_results": {"warnings": ["In Si₃N₄, in both HSE06 and r²SCAN, a longer search lowered a few sites of defects in place of N by 2 eV or more, as the network rebonded about them, so these formation energies are the least settled."]}}